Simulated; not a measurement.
{"formula": "Ba4PdAu", "space_group": "P4/mmm", "property": "Mössbauer parameters", "of": {"nucleus": "197Au"}, "method": {"name": "r²SCAN", "program": "dft", "known_error": "Those of linear gold(I) were 11 to 38% too small, and those of square-planar gold(III) up to 1.9 mm/s off, most of all where the measured one is near zero."}, "notes": ["Spin–orbit coupling is left out, which can move the gradients at and beside Au. In our tests it moved some heavy elements' by next to nothing, and Bi's in Bi₂Se₃ by over half.", "The line was fitted to shifts from −1.47 to +2.45 mm/s, so one outside that range may be further off."], "caution": "The crystal's structure or ground state is in some doubt; see the notes after the results.", "values": {"sites": {"Au": {"isomer_shift_mm_per_s": null, "quadrupole_splitting_mm_per_s": 0.33, "Vzz_1e21_V_per_m2": 3.1, "asymmetry": 0, "Vzz_axis": "along c"}}}, "structure": {"cell": {"a": 5.549, "c": 7.833}, "sites": [["Ba", "4i", 0, 0.5, 0.2454], ["Pd", "1a", 0, 0, 0], ["Au", "1d", 0.5, 0.5, 0.5]], "relaxed_in": "r²SCAN", "starting_structure": "a calculated one from the Alexandria database"}, "ground_state": {"method": "r²SCAN", "program": "dft", "energy_above_hull_meV_per_atom": 31, "magnetic_order": "none"}, "notes_on_the_results": {"notes": ["The parameters are for atoms at rest. Velocities are for the γ ray of 77.3 keV. The splitting has the sign of eQVzz, for the ground level's tabulated quadrupole moment Q of +547 mb (Stone, IAEA, INDC(NDS)-0833, 2021).", "At Au the isomer shift comes out as +7.33 mm/s.", "By Löwdin's projections in the DFT code, Au's d orbitals hold 9.68 electrons, and dxy + dx²−y² − (dxz + dyz)/2 − dz² is 0.00, with z along the axis of Vzz. These counts move charge from anions to cations, so they compare only between sites with like neighbours, and to about 0.03 electron. A positive imbalance makes Vzz more positive, but uneven p orbitals, which aren't counted, often outweigh it.", "The isomer shift is against a source in Pt, from the density at the nucleus by a straight line that is fitted to the measured shifts of 12 sites. It misses those by nearly a fifth of their range, so the shift isn't given as a value.", "The remaining notes are on the crystal's structure and ground state.", "Another structure of this formula, one from Alexandria in space group C2/c, lies 7 meV per atom below the crystal."]}, "run_times": {"this_property": ["r²SCAN single point with electric field gradients (6 atoms, 1,694 k-points): 54 s on 4 vCPUs (Intel Xeon).", "r²SCAN single point with electric field gradients on a coarser k-mesh as a check (6 atoms, 768 k-points): 24 s on 4 vCPUs (Intel Xeon).", "r²SCAN single point (6 atoms, 392 k-points): 26 s on 4 vCPUs (Intel Xeon).", "Together these used 6.9 vCPU-minutes."]}}